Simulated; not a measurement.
{"formula": "AgTiS2", "space_group": "P6_3/mmc", "property": "orbital make-up of the electronic states", "method": {"name": "r²SCAN, with Löwdin's projections of the states", "program": "our DFT code", "known_error": "In our tests on 61 crystals, our DFT code and VASP agreed within 0.05 eV on a centre and 1 point on a share nine times in ten, but another choice of orbitals often changes a share by 10 to 60% of itself, and typically moves a centre by 0.1 eV, or by 0.3 for an early metal's d and 0.7 for a metal's p."}, "notes": ["Our DFT code projects the states on free atoms' orbitals, made orthogonal by Löwdin's method, and our own script averages over energy, so counts and shares are approximate.", "A shell's centre is the mean energy of the middle 80% of its filled states, over all its element's atoms, and its marks are the means around their 10% and 90% points. Its count includes its share of the bonds, so a formally empty shell has one too.", "Energies are from the Fermi level, and states are counted down to −12 eV, or −17 for Ti 3d and S 3p. A shell may have gaps between its marks, so its centre is a mean and needn't be a level. Weight in a distant band can pull a mark far out, and the centre too.", "Densities of states are of both spins, and are converged to about 5%, except beside narrow peaks and in dips. Those at the Fermi level are averaged over about 0.1 eV, so beside a steep edge they take in its tail.", "The rest of the states lies in shells that aren't named, such as most elements' outer s, or in no orbital, as between the atoms. Most metals' empty p shells aren't projected on, so their neighbours' counts and shares take in part of that weight."], "values": {"filled_shells": {"Ag 4d": {"electrons_per_atom": 9.8, "centre_eV": -4.69, "lower_mark_eV": -5.9, "upper_mark_eV": -3.4}, "Ti 3d": {"electrons_per_atom": 2.8, "centre_eV": -3.21, "lower_mark_eV": null, "upper_mark_eV": -0.2}, "S 3p": {"electrons_per_atom": 4.7, "centre_eV": -4.16, "lower_mark_eV": -6.3, "upper_mark_eV": -2.3}}, "states_at_the_fermi_level_per_eV_per_atom": 0.42, "mean_states_per_eV_per_atom_in_ranges_from_the_fermi_level": {"−1.5 to 0 eV": 0.2, "−0.3 to 0 eV": 0.42, "0 to 0.3 eV": 0.44, "0 to 1.5 eV": 0.67}, "shares_at_the_fermi_level_percent": {"Ti 3d": 71, "S 3p": 12, "Ag 4d": 1, "the rest": 17}, "states_at_the_fermi_level_per_eV_per_atom_of_its_element": {"Ag 4d": 0.02, "Ti 3d": 1.17, "S 3p": 0.097}}, "structure": {"cell": {"a": 3.4, "c": 15.382}, "sites": [["Ag", "2c", "1/3", "2/3", 0.25], ["Ti", "2a", 0, 0, 0], ["S", "4f", "1/3", "2/3", 0.0936]], "relaxed_in": "r²SCAN", "starting_structure": "a calculated one from the Alexandria database"}, "ground_state": {"method": "r²SCAN", "program": "our DFT code", "energy_above_hull_meV_per_atom": 68, "magnetic_order": "none"}, "notes_on_the_results": {"notes": ["Part of Ti 3d lies far down, among the s bands, which pull its lower mark down to −8.4 eV, so that isn't given as a value.", "Within 1.5 eV of the Fermi level the density of states, per eV and atom and averaged over about 0.1 eV, is highest (1.12) at +1.45 eV. Within 1.5 eV of the Fermi level it is lowest (0.044) at −0.90 eV."]}, "run_times": {"this_property": ["Our DFT code, r²SCAN single point with density of states (8 atoms, 432 k-points, 2,420-point k-mesh for the density of states): 9 s on 16 vCPUs (AMD EPYC)."]}}